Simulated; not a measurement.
{"formula": "MnO", "space_group": "Fm-3m", "property": "the electronic and static permittivities, Born charges and optical vibrations at Γ", "method": {"name": "the dielectric response, starting from the crystal as relaxed in BLYP", "program": "our DFT code", "run_in": "BLYP", "as_run": ["Our DFT code calculated the response to a field and the vibrations at Γ by perturbation theory in BLYP, for the relaxed crystal, in its magnetic order and averaged over that order's domains."], "by_quantity": ["birefringence: BLYP, of the electrons alone, at long wavelengths; in size", "refractive index: BLYP, of the electrons alone, at long wavelengths"], "in_general": "Perturbation theory gives the electronic permittivity and, except in most magnets, the Born charges. Where it can't take the ground state's functional, another stands in. Harmonic vibrations give the ions' part. Against measurements, r²SCAN's electronic permittivity was typically 5% off (HSE06's 2%), at worst 31% high or 66% low, and the top frequency 3%. Across 120 crystals, r²SCAN's static permittivity was typically 4% off below 20, and 21% above. Our DFT code gives the electrons' response and force constants. A repeat uses VASP. Our own scripts take slopes where runs give only forces or Berry phases, impose symmetry and sum rules, find the modes, and apply Gonze and Lee's formulas.", "caveats": ["In our tests r²SCAN's ε∞ was 7% above measurement in GaAs, but 29% in Cu₂O, whose band edge has d states."]}, "notes": ["Our DFT code calculated the response to a field and the vibrations at Γ by perturbation theory in BLYP, for the relaxed crystal, in its magnetic order and averaged over that order's domains."], "caution": "Some of these results are doubtful; see the notes after them.", "values": {"electronic_permittivity": 7.98, "static_permittivity": 68.3, "refractive_index": 2.825, "birefringence": 0, "lowest_optical_vibration_at_Γ_in_cm⁻¹": 141, "highest_vibration_at_Γ_without_the_longitudinal_shift_in_cm⁻¹": 141, "highest_vibration_at_Γ_with_the_longitudinal_shift_in_cm⁻¹": 413}, "structure": {"cell": {"a": 4.485}, "sites": [["Mn", "4a", 0, 0, 0], ["O", "4b", 0.5, 0.5, 0.5]], "relaxed_in": "BLYP", "starting_structure": "a measured one from the Crystallography Open Database"}, "notes_on_the_results": {"notes": ["Electronic permittivity ε∞, with the ions held: 7.98. Well below the gap and above the vibrations, the mean gives a refractive index of 2.825. In BLYP, whose gaps are usually too narrow, the least direct gap is only 1.37 eV, so the index and the figures that follow from it may be too large. In our tests r²SCAN's ε∞ was 7% above measurement in GaAs, but 29% in Cu₂O, whose band edge has d states.", "Born charges in e, as means over directions: Mn +2.61, O −2.61.", "Static permittivity, with the ions free and the cell held: 68.3. The ions' part comes from the vibration at 141 cm⁻¹, whose kinetic energy is 77% O and 23% Mn.", "Optical vibrations at Γ, without the longitudinal shift, in cm⁻¹: 141* (×3). Those marked * are infrared-active. With the field that a long polar wave brings, the highest frequency in any direction is 413 cm⁻¹."], "on_the_method": {"caveats": ["In BLYP, whose gaps are usually too narrow, the least direct gap is only 1.37 eV, so the index and the figures that follow from it may be too large."]}}, "run_times": {"this_calculation": ["Our DFT code, BLYP DFPT Γ-point phonons, permittivity and Born charges with their ground state (4 atoms, 500 k-points, 600-point k-mesh for the field's response in a reduced basis, spin-polarised): 25 s on 16 vCPUs (AMD EPYC)."]}}